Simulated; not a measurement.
{"material": "amorphous SiO₂/largely crystalline HfO₂ with an oxide layer of 75% Tm and 25% C", "family": "dipole layers between amorphous silica and largely crystalline hafnia", "design": {"dopant": "Tm", "codopant": "C", "share": 25}, "added_cations_1e14_per_cm2": {"C": 1.81, "Tm": 5.44}, "method": "Learned potentials made this structure. NEP89 quenched the two films, and PET-MAD relaxed them, and then, with every mass set to 25 u, melted the middle of the stack at 5000 K, held it at 3200 K for 4.5 ps, cooled it to 1400 K in 9 ps and then to 100 K, and relaxed it. r²SCAN in our DFT code at 500 eV (PAW, Γ point, dipole correction) then relaxed it for up to 12 steps, towards 0.12 eV/Å. Atoms tagged 0 stayed where the potentials put them, and those tagged 2 moved as one body. The undoped stacks' and crystalline oxides' values were calculated beforehand in our DFT code, with the same PAW files. A threshold shift is the vacuum step of a blank, which is the same stack with a layer of HfO₂, less this stack's. The learned potential is poor for open 4f shells, so it melted Lu in place of Tm, and only the DFT relaxation tells the two apart. There Tm is trivalent, with its 4f electrons held in the core, so their levels are left out of the gap. In trials with C alone, no chain of bonds joined the silica to the hafnia in 12 of 16 cells. The shift of such a cell is that of two separate faces with the oxide between them, and not of a bonded gate stack. About half of the carbon was free CO₂.", "check_against_measurements": "This method missed its check: for six elements, differences between mean shifts were 0.32 V off, where 0.25 was allowed and predicting no change gives 0.44. That supports a large change's direction, and not its size. The other quantities are unchecked. No measured shift was compared for C. No measured shift was compared for Tm.", "limits": "There is no silicon channel, gate metal or fixed charge, and the layer was put at the interface by hand. The potentials have no explicit long-range electrostatics. PET-MAD's energies favour large dipoles more than r²SCAN's do, so it probably exaggerates differences between layers. The slab's free faces can set its gap. The melt's height is fixed by an assumed volume for each oxide, which the added thickness mostly repeats.", "note": "This is one small glass. Its step scatters from glass to glass by 0.6 to 1.2 V, depending on the layer, so only the mean of many is a prediction. A state's shares are as our DFT code divides it among the atoms, and another division would give other shares.", "caution": "Some of these results are doubtful; see the notes after them.", "zero_of_the_shifts": "The blank only adds HfO₂ to HfO₂, which should shift nothing, yet its vacuum step lies 0.26 ± 0.05 V from that of the stack with no layer, for an unknown cause. So the zero of these shifts is unsure by about that much, and those from the blank were mostly more negative than the measured ones.", "threshold_shift_of_all_cells_V": {"mean": -0.318, "standard_error": 0.092, "cells": 124, "mean_from_the_stack_with_no_layer": -0.047}, "r2SCAN": {"vacuum_step_hafnia_less_silica_eV": -1.337, "slab_gap_eV": 4.015, "highest_filled_state_shares": {"Si": 0.07, "O": 0.93, "Hf": 0.0, "Tm": 0.0, "C": 0.0}, "lowest_empty_state_shares": {"Si": 0.0, "O": 0.39, "Hf": 0.6, "Tm": 0.0, "C": 0.0}, "threshold_shift_V": 0.485, "largest_force_left_eV_per_angstrom": 0.089, "dopants": {"C": {"effective_coordination_number": 2.47, "oxygen_bond_angstrom": 1.223, "share_of_its_oxygens_on_Si": 0.0, "share_of_its_oxygens_on_Hf": 0.2}, "Tm": {"effective_coordination_number": 5.6, "oxygen_bond_angstrom": 2.226, "share_of_its_oxygens_on_Si": 0.38, "share_of_its_oxygens_on_Hf": 0.62}}, "Si_O_Si_bridges": 43, "oxygens_on_one_Si": 9, "O_O_bonds": 0}, "structure_from_the_learned_potentials": {"cell_angstrom": [10.5, 10.5, 29.0], "elements": "Si O Si O O O O O O Si O O O O Si Si O Si O Si O O O O Si O Si Si O O Si O O Si Si Si O O O Si O Si O O O Si Si Si Si O O O O O O O O O O O Si Si O O Si O O Si O O O O O O O Hf Hf O O Hf O O O Hf O O Hf O Hf O O Hf O Hf O O Hf Hf O O Hf O O Hf O O O O Hf Hf Hf O O O O O Hf O Hf O O O O O O O O Hf Hf O O O Hf Hf Hf O O O O O O Hf Hf O O Tm O O O O Tm O Tm Tm C O O O O Tm Tm C O O O", "tags": "000101000011010100011110011110011111011001010010000110010001110111100011112121111121212121212111112212112121222211122122222112111221221212221222111111111111111111111", "positions_angstrom": [[9.522, 5.212, 6.222], [1.116, 10.161, 7.433], [8.882, 2.516, 6.216], [1.666, 10.254, 11.584], [2.77, 6.05, 5.39], [8.268, 2.915, 12.336], [8.828, 3.955, 5.439], [6.67, 3.954, 8.788], [2.35, 8.626, 5.508], [1.227, 9.735, 5.843], [0.138, 8.134, 11.881], [10.221, 6.844, 14.029], [7.623, 1.512, 5.948], [4.608, 8.163, 9.965], [9.323, 7.994, 6.162], [3.202, 4.475, 9.014], [2.025, 3.406, 5.128], [4.542, 7.228, 8.673], [2.175, 1.933, 7.178], [3.001, 0.615, 11.041], [6.193, 2.236, 10.711], [0.162, 1.259, 8.935], [2.864, 1.868, 11.979], [5.944, 7.46, 7.854], [6.15, 8.318, 6.474], [4.304, 10.214, 11.39], [9.865, 6.817, 12.431], [0.255, 8.432, 8.886], [2.799, 0.694, 9.422], [8.635, 5.38, 7.59], [1.447, 2.0, 5.721], [8.482, 1.14, 10.356], [5.814, 4.051, 15.364], [7.017, 7.51, 13.171], [9.74, 3.014, 13.025], [0.269, 4.358, 10.624], [1.71, 0.561, 5.0], [4.174, 3.188, 9.324], [5.766, 8.144, 12.317], [3.375, 7.465, 5.958], [9.518, 6.581, 5.38], [7.498, 1.692, 11.533], [7.717, 8.217, 6.054], [4.151, 5.764, 9.321], [3.365, 7.484, 7.584], [2.111, 4.739, 6.104], [1.53, 8.804, 12.328], [8.258, 4.146, 8.565], [6.875, 0.624, 7.115], [3.033, 4.495, 7.399], [9.944, 7.774, 7.668], [7.787, 8.69, 14.086], [0.295, 3.192, 11.778], [5.924, 9.937, 6.567], [8.842, 2.826, 7.813], [9.768, 9.462, 9.601], [4.935, 7.755, 5.503], [0.576, 4.932, 6.602], [10.242, 9.147, 5.474], [1.528, 7.908, 9.524], [9.226, 0.421, 9.141], [5.717, 2.691, 9.235], [5.98, 1.523, 8.107], [0.045, 5.661, 11.558], [4.431, 8.598, 11.502], [9.35, 4.262, 9.793], [8.237, 6.914, 12.236], [1.67, 0.915, 8.33], [10.326, 1.927, 5.844], [8.086, 10.448, 7.96], [1.712, 4.376, 9.781], [3.006, 8.091, 12.205], [6.541, 9.561, 16.642], [6.383, 3.998, 18.962], [1.398, 4.638, 23.995], [3.175, 7.412, 19.78], [8.404, 6.082, 22.465], [8.654, 4.225, 16.849], [9.47, 8.986, 18.784], [10.275, 7.477, 19.697], [10.271, 5.962, 18.287], [1.592, 8.657, 19.215], [6.647, 2.247, 21.989], [6.791, 2.318, 19.837], [1.392, 2.194, 23.933], [1.096, 3.936, 16.72], [3.147, 3.49, 23.572], [3.264, 3.567, 18.486], [6.648, 3.497, 23.576], [3.424, 1.943, 14.654], [4.902, 9.888, 23.992], [1.917, 9.769, 17.498], [10.145, 7.49, 21.974], [1.615, 4.923, 18.54], [1.175, 3.439, 19.844], [4.9, 6.376, 20.39], [8.297, 10.349, 17.966], [5.142, 10.263, 18.13], [6.652, 10.217, 22.179], [8.404, 9.894, 23.99], [9.941, 8.706, 15.089], [3.152, 4.961, 22.18], [8.363, 6.53, 20.209], [6.44, 7.595, 19.841], [10.148, 10.216, 22.168], [2.938, 6.314, 18.182], [3.146, 2.24, 21.984], [4.816, 0.228, 14.327], [4.902, 0.831, 22.47], [10.151, 8.743, 23.558], [1.399, 0.828, 22.457], [10.14, 2.244, 21.978], [3.132, 0.914, 18.282], [7.417, 2.39, 15.207], [6.88, 9.398, 19.135], [8.4, 2.202, 23.941], [4.902, 6.079, 22.468], [1.363, 0.971, 20.353], [3.153, 8.742, 23.562], [6.662, 7.495, 21.983], [3.155, 7.488, 21.979], [3.153, 10.213, 22.171], [4.896, 4.64, 24.0], [6.738, 1.243, 18.146], [4.599, 8.802, 19.481], [1.401, 7.446, 23.927], [3.708, 9.295, 17.002], [10.127, 2.1, 19.89], [8.045, 4.994, 18.59], [8.411, 7.451, 23.94], [6.65, 4.967, 22.186], [1.166, 9.361, 13.847], [8.399, 0.835, 22.463], [1.4, 6.074, 22.461], [2.976, 2.155, 19.888], [4.894, 2.197, 23.946], [8.4, 0.981, 20.329], [4.906, 7.447, 23.938], [8.401, 4.645, 23.997], [10.15, 4.961, 22.176], [1.43, 6.238, 20.336], [6.656, 8.744, 23.568], [10.147, 3.491, 23.568], [1.402, 9.888, 23.982], [10.234, 1.645, 13.81], [9.998, 2.218, 16.039], [6.758, 6.611, 18.097], [4.924, 1.344, 20.218], [1.36, 1.012, 16.161], [9.794, 4.005, 14.312], [6.842, 7.48, 16.157], [7.155, 0.633, 12.652], [10.039, 5.498, 15.867], [1.724, 0.993, 13.572], [4.38, 1.144, 15.051], [8.897, 7.342, 16.186], [0.804, 8.564, 16.42], [4.841, 1.4, 16.237], [9.726, 1.399, 18.024], [7.029, 0.066, 14.617], [2.836, 2.475, 16.727], [6.63, 3.25, 15.313], [8.705, 3.538, 19.835], [6.445, 6.55, 14.314], [8.96, 10.463, 15.871]]}, "structure_after_r2SCAN": {"cell_angstrom": [10.5, 10.5, 29.0], "elements": "Si O Si O O O O O O Si O O O O Si Si O Si O Si O O O O Si O Si Si O O Si O O Si Si Si O O O Si O Si O O O Si Si Si Si O O O O O O O O O O O Si Si O O Si O O Si O O O O O O O Hf Hf O O Hf O O O Hf O O Hf O Hf O O Hf O Hf O O Hf Hf O O Hf O O Hf O O O O Hf Hf Hf O O O O O Hf O Hf O O O O O O O O Hf Hf O O O Hf Hf Hf O O O O O O Hf Hf O O Tm O O O O Tm O Tm Tm C O O O O Tm Tm C O O O", "tags": "000101000011010100011110011110011111011001010010000110010001110111100011112121111121212121212111112212112121222211122122222112111221221212221222111111111111111111111", "positions_angstrom": [[9.522, 5.212, 6.222], [1.116, 10.161, 7.433], [8.882, 2.516, 6.216], [1.696, 10.259, 11.508], [2.77, 6.05, 5.39], [8.242, 2.951, 12.266], [8.828, 3.955, 5.439], [6.67, 3.954, 8.788], [2.35, 8.626, 5.508], [1.227, 9.735, 5.843], [0.144, 8.153, 11.768], [10.218, 6.853, 13.908], [7.623, 1.512, 5.948], [4.586, 8.211, 9.917], [9.323, 7.994, 6.162], [3.213, 4.478, 9.006], [2.025, 3.406, 5.128], [4.542, 7.228, 8.673], [2.175, 1.933, 7.178], [3.029, 0.634, 10.982], [6.161, 2.236, 10.703], [0.171, 1.268, 8.942], [2.837, 1.904, 11.879], [5.944, 7.46, 7.854], [6.15, 8.318, 6.474], [4.326, 10.243, 11.357], [9.88, 6.835, 12.313], [0.261, 8.458, 8.868], [2.842, 0.678, 9.366], [8.635, 5.38, 7.59], [1.447, 2.0, 5.721], [8.47, 1.16, 10.332], [6.036, 4.081, 15.749], [7.041, 7.492, 13.034], [9.715, 3.007, 12.94], [0.284, 4.352, 10.578], [1.71, 0.561, 5.0], [4.175, 3.188, 9.302], [5.775, 8.142, 12.227], [3.375, 7.465, 5.958], [9.518, 6.581, 5.38], [7.477, 1.705, 11.505], [7.717, 8.217, 6.054], [4.157, 5.769, 9.326], [3.365, 7.484, 7.584], [2.111, 4.739, 6.104], [1.535, 8.807, 12.235], [8.258, 4.146, 8.565], [6.875, 0.624, 7.115], [3.033, 4.495, 7.399], [9.944, 7.774, 7.668], [7.748, 8.67, 13.996], [0.291, 3.178, 11.717], [5.924, 9.937, 6.567], [8.842, 2.826, 7.813], [9.773, 9.479, 9.589], [4.935, 7.755, 5.503], [0.576, 4.932, 6.602], [10.242, 9.147, 5.474], [1.544, 7.935, 9.488], [9.223, 0.433, 9.133], [5.714, 2.695, 9.223], [5.98, 1.523, 8.107], [0.099, 5.669, 11.493], [4.436, 8.628, 11.456], [9.353, 4.268, 9.779], [8.266, 6.951, 12.075], [1.67, 0.915, 8.33], [10.326, 1.927, 5.844], [8.086, 10.448, 7.96], [1.723, 4.366, 9.75], [3.017, 8.107, 12.154], [6.55, 9.469, 16.545], [6.417, 3.955, 18.8], [1.44, 4.577, 23.805], [3.223, 7.341, 19.581], [8.445, 6.022, 22.275], [8.709, 4.192, 16.719], [9.506, 8.933, 18.654], [10.331, 7.416, 19.517], [10.333, 5.928, 18.098], [1.64, 8.596, 19.036], [6.688, 2.186, 21.799], [6.832, 2.27, 19.655], [1.433, 2.134, 23.742], [1.142, 3.886, 16.557], [3.189, 3.429, 23.381], [3.314, 3.518, 18.317], [6.69, 3.436, 23.385], [3.507, 1.882, 14.462], [4.943, 9.828, 23.802], [1.937, 9.736, 17.328], [10.187, 7.429, 21.784], [1.672, 4.859, 18.36], [1.225, 3.388, 19.678], [4.943, 6.319, 20.206], [8.335, 10.306, 17.87], [5.171, 10.208, 17.968], [6.693, 10.156, 21.988], [8.446, 9.834, 23.799], [9.92, 8.708, 14.984], [3.193, 4.9, 21.99], [8.419, 6.46, 20.044], [6.474, 7.564, 19.672], [10.19, 10.155, 21.978], [2.997, 6.247, 17.984], [3.188, 2.179, 21.794], [4.759, 0.044, 14.182], [4.943, 0.771, 22.279], [10.193, 8.683, 23.368], [1.441, 0.768, 22.267], [10.182, 2.183, 21.788], [3.173, 0.884, 18.076], [7.506, 2.372, 15.192], [6.902, 9.395, 19.036], [8.441, 2.141, 23.751], [4.943, 6.019, 22.278], [1.406, 0.911, 20.156], [3.194, 8.682, 23.372], [6.703, 7.434, 21.793], [3.197, 7.428, 21.789], [3.195, 10.152, 21.981], [4.937, 4.58, 23.81], [6.776, 1.215, 17.957], [4.644, 8.725, 19.291], [1.442, 7.386, 23.737], [3.711, 9.236, 16.848], [10.178, 2.061, 19.714], [8.074, 4.955, 18.459], [8.453, 7.39, 23.75], [6.692, 4.907, 21.996], [1.132, 9.364, 13.742], [8.441, 0.775, 22.273], [1.442, 6.014, 22.271], [3.016, 2.099, 19.699], [4.936, 2.137, 23.755], [8.449, 0.919, 20.126], [4.948, 7.387, 23.748], [8.442, 4.584, 23.806], [10.192, 4.901, 21.985], [1.488, 6.169, 20.148], [6.698, 8.684, 23.378], [10.188, 3.43, 23.377], [1.444, 9.828, 23.792], [10.178, 1.624, 13.708], [10.016, 2.219, 15.907], [6.815, 6.574, 17.958], [4.962, 1.276, 20.03], [1.41, 1.008, 15.942], [9.822, 4.006, 14.209], [6.818, 7.392, 15.985], [7.153, 0.646, 12.626], [10.091, 5.512, 15.743], [1.694, 0.991, 13.476], [4.416, 1.036, 14.854], [8.892, 7.318, 16.057], [0.81, 8.514, 16.286], [4.955, 1.312, 16.012], [9.799, 1.339, 17.868], [6.995, 0.072, 14.592], [2.919, 2.444, 16.525], [6.826, 3.279, 15.528], [8.743, 3.483, 19.67], [6.513, 6.449, 14.12], [8.961, 10.425, 15.77]]}, "notes_on_the_results": {"known_limit": "Where our DFT code holds a lanthanide's 4f shell in the core, it uses pslibrary's PAW files with an added f projector. That projector was set by agreement with VASP, so a repeat in VASP isn't wholly independent. "}, "run_times": ["melt and quench of 2 cells with the learned potential PET-MAD, 64 runs (165 atoms): 2,733 to 6,020 s each on 4 vCPUs (AMD EPYC).", "r²SCAN relaxation in our DFT code, 126 runs (165 atoms): 150 to 1,183 s each on 16 vCPUs (AMD EPYC, Intel Xeon).", "HSE06 single point in our DFT code, 4 runs (165 atoms): 540 to 1,807 s each on 16 vCPUs (AMD EPYC, Intel Xeon)."]}